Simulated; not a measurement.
{"formula": "Co3(PO4)2", "space_group": "P2_1/c", "property": "magnetic ground state among collinear orders", "method": {"name": "r²SCAN+U (U = 2.3 eV on Co)", "program": "dft", "known_error": "On oxides and halides with a U in our tests, it told rightly whether a magnet has a net moment or is an antiferromagnet in 158 of 184, missed measured ordered moments by 0.3 μB on average, and gave an order to 10 of 11 that really have none. Its competing phases and elements may have used one too. Put on one zero, their energies agreed within 0.13 meV per atom in nine of ten, but about one magnetic run in fifty ended in another state."}, "notes": ["The moments are spins alone, and a site's is that within a sphere whose radius is about 0.4 of its atom's shortest bond.", "A label such as Co1 counts that element's sites, in the structure's order.", "In our tests on oxides, the gap in r²SCAN with a U missed measured ones by 0.5 eV on average, and was about as often too wide as too narrow."], "caution": "Some of these results are doubtful; see the notes after them.", "values": {"magnetic_order": "ferrimagnetic", "kind_of_order_is_decided_in_this_method": false, "net_moment_μB_per_formula_unit": 3.0, "magnetisation_T": 0.24, "site_moments_μB": {"Co1": 2.63, "Co2": [2.61, -2.61], "O1": 0.03, "O2": [0.05, 0.0], "O3": [0.05, 0.01]}, "list_of_orders": [{"order": "the ground state's order (spins opposed in half of the Co1–Co2 pairs at 3.27 Å, half at 3.60 Å, all of the Co2–Co2 pairs at 5.48 Å and none of the Co1–Co1 pairs at 5.67 Å)", "energy_meV_per_magnetic_atom": -6.5}, {"order": "spins opposed in half of the Co1–Co2 pairs at 3.27 Å, half at 3.60 Å, all of the Co2–Co2 pairs at 5.48 Å and all of the Co1–Co1 pairs at 5.67 Å", "energy_meV_per_magnetic_atom": -6.4}, {"order": "spins opposed in none of the Co1–Co2 pairs at 3.27 Å, all at 3.60 Å, none of the Co2–Co2 pairs at 5.48 Å and all of the Co1–Co1 pairs at 5.67 Å", "energy_meV_per_magnetic_atom": -6.1}, {"order": "spins opposed in all of the Co1–Co2 pairs at 3.27 Å, all at 3.60 Å, all of the Co2–Co2 pairs at 5.48 Å and none of the Co1–Co1 pairs at 5.67 Å", "energy_meV_per_magnetic_atom": -4.7}, {"order": "parallel spins", "energy_meV_per_magnetic_atom": 0}]}, "structure": {"cell": {"a": 5.942, "b": 4.758, "c": 10.297, "beta": 91.35}, "sites": [["Co", "2a", 0, 0, 0], ["Co", "4e", 0.2636, 0.0166, 0.7253], ["P", "4e", 0.2428, 0.5718, 0.9034], ["O", "4e", 0.0302, 0.7237, 0.8403], ["O", "4e", 0.2251, 0.2509, 0.8974], ["O", "4e", 0.25, 0.6854, 0.043], ["O", "4e", 0.4354, 0.6833, 0.8204]], "relaxed_in": "r²SCAN+U (U = 2.3 eV on Co)", "starting_structure": "a calculated one from the Materials Project"}, "ground_state": {"method": "r²SCAN+U", "program": "dft", "energy_above_hull_meV_per_atom": 5}, "notes_on_the_results": {"notes": ["By their coarse meshes of k-points, the list's energies can be several meV off.", "The crystal lies 5 meV per atom above another structure of this formula, a measured one (COD 1536087) in space group P2_1/c too but with its atoms arranged differently.", "The magnetic order is undecided, since the lowest states are too close to rank with confidence. One of them has opposed spins and no net moment, and the values are for another. Spins are opposed in half of the Co1–Co2 pairs at 3.27 Å and in half at 3.60 Å.", "This is the lowest state found from 20 collinear starts. The list's distances and energies, per Co, are from rougher runs with fewer k-points, on the structure relaxed from parallel spins. With the full k-points, and relaxed only where that promised a gain, this state lies 6.5 meV per Co below parallel spins. Relaxing this order promised next to no gain, so its structure is the one to which the parallel start relaxed. The gap depends on the order: in r²SCAN+U and on the same k-points, another state, with opposed spins and no net moment, has a gap that is 0.09 eV wider. The list leaves out further states, from −5.8 up.", "The electrons with a U may settle in several states, and this is the lowest that a search found in this cell."]}}